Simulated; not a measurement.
{"series": "Capture at the levels of H_i in rock-salt MgO", "what_changes": "the charge", "about": "These values are gathered from the members' own records, and the series may have further members that aren't given here. A pair of members is compared in the methods that have both. The methods disagree on it if two put it in opposite orders, each by more than any stated margin, and it's otherwise too close to tell if one is within that margin. Signs are counted likewise. A percentage is null where the mean size is within the margin. Agreement between methods doesn't show that they're right.", "quantities": [{"quantity": "the level above the valence band, in eV", "methods_and_checks": ["DFT, in supercells of 120 to 224 sites, with the screened hybrid HSE06, r²SCAN with 1/ε∞ of exact exchange (DD-r²SCAN), the middle-range hybrid HISS and plain r²SCAN. Each has its own band edges and its own curves, along the line between the two charges' minima. A small v is a vacancy. HSE06's levels passed their lab check, missing 55 measured ones, mostly in Si, Ge and GaN, by 0.13 eV on average (10% of the gap), while HISS's and r²SCAN's failed it. HSE06's differences within a host missed by 0.14 eV, nearly their own mean size, its only three in oxides were about 0.4 eV too shallow, and no gate oxide or silicon nitride was checked."], "members": [{"member": "(+1/0)", "note": "0 is never the stable charge. Its own record has further notes.", "HSE06": 5.52, "DD-r²SCAN": 6.65, "HISS": 6.3, "r²SCAN": 4.54}, {"member": "(0/-1)", "note": "0 is never the stable charge.", "HSE06": 4.16, "DD-r²SCAN": 5.27, "HISS": 4.74, "r²SCAN": 3.51}], "agreement": {"margin": 0.03, "all methods": {"on_each_member's_sign": {"agree": 2, "disagree": 0}, "on_each_pair's_order": {"disagree": 0}}, "DD-r²SCAN against HSE06": {"on_each_member's_sign": {"agree": 2, "disagree": 0}, "on_each_pair's_order": {"disagree": 0}, "mean_difference": 1.12, "mean_absolute_difference_as_percent_of_the_mean_size": 23.1, "mean_absolute_difference_in_changes_between_members_as_percent_of_their_mean_size": 1.5}, "HISS against HSE06": {"on_each_member's_sign": {"agree": 2, "disagree": 0}, "on_each_pair's_order": {"disagree": 0}, "mean_absolute_difference_as_percent_of_the_mean_size": 14.0, "mean_absolute_difference_in_changes_between_members_as_percent_of_their_mean_size": 14.7}, "r²SCAN against HSE06": {"on_each_member's_sign": {"agree": 2, "disagree": 0}, "on_each_pair's_order": {"disagree": 0}, "mean_difference": -0.815, "mean_absolute_difference_as_percent_of_the_mean_size": 16.8, "mean_absolute_difference_in_changes_between_members_as_percent_of_their_mean_size": 24.3}}}, {"quantity": "the mean of the two charges' relaxation energies, in eV", "methods_and_checks": ["DFT, in supercells of 120 to 224 sites, with the screened hybrid HSE06, r²SCAN with 1/ε∞ of exact exchange (DD-r²SCAN), the middle-range hybrid HISS and plain r²SCAN. Each has its own band edges and its own curves, along the line between the two charges' minima. A small v is a vacancy. These missed their lab check: 20 in HSE06, mostly in GaN, were too large by 0.17 eV on average (53% of their mean), as an offset and not a factor, though changes within a host were good to 28%."], "members": [{"member": "(+1/0)", "note": "0 is never the stable charge. Its own record has further notes. HSE06's, DD-r²SCAN's, HISS's and r²SCAN's rest on an extended curve.", "HSE06": 3.24, "DD-r²SCAN": 3.78, "HISS": 3.85, "r²SCAN": 3.06}, {"member": "(0/-1)", "note": "0 is never the stable charge.", "HSE06": 1.93, "DD-r²SCAN": 2.14, "HISS": 2.18, "r²SCAN": 1.82}], "agreement": {"margin": 0.03, "all methods": {"on_each_member's_sign": {"agree": 2, "disagree": 0}, "on_each_pair's_order": {"disagree": 0}}, "DD-r²SCAN against HSE06": {"on_each_member's_sign": {"agree": 2, "disagree": 0}, "on_each_pair's_order": {"disagree": 0}, "mean_difference": 0.375, "mean_absolute_difference_as_percent_of_the_mean_size": 14.5, "mean_absolute_difference_in_changes_between_members_as_percent_of_their_mean_size": 25.2}, "HISS against HSE06": {"on_each_member's_sign": {"agree": 2, "disagree": 0}, "on_each_pair's_order": {"disagree": 0}, "mean_difference": 0.43, "mean_absolute_difference_as_percent_of_the_mean_size": 16.6, "mean_absolute_difference_in_changes_between_members_as_percent_of_their_mean_size": 27.5}, "r²SCAN against HSE06": {"on_each_member's_sign": {"agree": 2, "disagree": 0}, "on_each_pair's_order": {"disagree": 0}, "mean_difference": -0.145, "mean_absolute_difference_as_percent_of_the_mean_size": 5.6, "mean_absolute_difference_in_changes_between_members_as_percent_of_their_mean_size": 5.3}}}, {"quantity": "the classical barrier to capturing an electron, in eV, where the level is in the gap and the curves give one under 2.5", "methods_and_checks": ["DFT, in supercells of 120 to 224 sites, with the screened hybrid HSE06, r²SCAN with 1/ε∞ of exact exchange (DD-r²SCAN), the middle-range hybrid HISS and plain r²SCAN. Each has its own band edges and its own curves, along the line between the two charges' minima. A small v is a vacancy. These missed their lab check: half of 16 in HSE06 were 0.12 to 2.3 eV where the measured activation energy is under 0.09, so a high one doesn't show that the real capture is slow."], "members": [{"member": "(+1/0)", "note": "0 is never the stable charge. Its own record has further notes. HSE06's, DD-r²SCAN's, HISS's and r²SCAN's rest on an extended curve."}, {"member": "(0/-1)", "note": "0 is never the stable charge.", "HSE06": 0.02, "HISS": 0.06, "r²SCAN": 0.01}]}, {"quantity": "the classical barrier to capturing a hole, in eV, where the level is in the gap and the curves give one under 2.5", "methods_and_checks": ["DFT, in supercells of 120 to 224 sites, with the screened hybrid HSE06, r²SCAN with 1/ε∞ of exact exchange (DD-r²SCAN), the middle-range hybrid HISS and plain r²SCAN. Each has its own band edges and its own curves, along the line between the two charges' minima. A small v is a vacancy. These missed their lab check: half of 16 in HSE06 were 0.12 to 2.3 eV where the measured activation energy is under 0.09, so a high one doesn't show that the real capture is slow."], "members": [{"member": "(+1/0)", "note": "0 is never the stable charge. Its own record has further notes. HSE06's is not found, as the level stops moving."}, {"member": "(0/-1)", "note": "0 is never the stable charge."}]}]}